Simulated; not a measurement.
{"formula": "Ca2In2Ga", "space_group": "C2/m", "property": "optical response and colour of a metal", "method": {"name": "r²SCAN", "program": "dft", "known_error": "In our tests on 21 metals, its reflectance near 633 nm missed the measured one by 4 percentage points in the median, but by 19 to 28 in copper, TiN and AuAl₂, and in an earlier test by 38 in VN."}, "notes": ["The spectrum is that of independent particles, without local fields or spin–orbit coupling. The free electrons' damping isn't calculated, but taken as 0.1 eV. The transitions between bands are smeared by 0.1 eV, and their lifetimes, which would smooth peaks and dips, are left out.", "A reflectance is a flat surface's at normal incidence, and the colour is that of its mirror reflection in daylight. They and ε are means over polarisations. The film is free-standing and has that mean ε, and the sunlight is AM1.5G. The sphere is far smaller than the wavelength, and a value for a range is a mean over photon energy.", "The lowest plasmon is taken as the first energy at which ε₁ rises through zero with an ε₂ under 2, or under 5 if that zero is sharp. The strongest peak of energy loss can lie far higher. Over 8 eV ε₁ often grazes zero, so the plasmon can be many eV wide, and another zero could have counted. Its energy hasn't been tested against measurement."], "values": {"unscreened_plasma_energy_of_free_electrons_eV": 3.13, "least_unscreened_plasma_energy_over_polarisations_eV": 2.05, "polarisation_of_plasmon_and_onset": "in the direction in which the crystal conducts best", "lowest_plasmon_eV": 11.7, "interband_onset_eV": null, "reflectance_percent": {"450 nm": 59, "550 nm": 59, "633 nm": 56, "650 nm": 56}, "permittivity_at_633_nm": {"ε1": 1.9, "ε2": 26}, "interband_ε2": {"0.5 eV": 23, "0.75 eV": 20, "1 eV": 21, "1.25 eV": 24, "1.5 eV": 29, "2 eV": 26, "3 eV": 13, "5 eV": 4.8}, "colour_CIELAB": {"L*": 81, "a*": -1, "b*": 0, "C*": 1}, "sunlight_absorbed_by_an_opaque_piece_percent": 43, "daylight_through_a_10_nm_film_percent": 19, "width_of_hyperbolic_range_eV": 0.06, "absorption_of_a_small_sphere_in_water_um2_per_um3": {"400 to 700 nm": 14, "700 to 1350 nm": 4.4}, "mean_interband_ε2_from_800_to_2500_nm": 23}, "structure": {"cell": {"a": 11.346, "b": 4.558, "c": 11.558, "beta": 116.24}, "sites": [["Ca", "4i", 0.0028, 0, 0.3291], ["Ca", "4i", 0.1861, 0, 0.1135], ["In", "4i", 0.3485, 0, 0.4477], ["In", "4i", 0.4717, 0, 0.1135], ["Ga", "4i", 0.29, 0, 0.6682]], "relaxed_in": "r²SCAN", "starting_structure": "a calculated one from the Alexandria database"}, "ground_state": {"method": "r²SCAN", "program": "dft", "energy_above_hull_meV_per_atom": 39, "magnetic_order": "none"}, "notes_on_the_results": {"notes": ["The free electrons' plasma energy is 3.13 eV (4.2 along b, 2.8 at 57° from a and 2.1 at 31° from c). The plasmon is given for light polarised in the direction in which the crystal conducts best. That polarisation's ε₁ first rises through zero at 0.90 eV, but with an ε₂ of 19 that is too damped to count as a plasmon. The lowest zero that is sharp, or has little loss, is the plasmon at 11.70 eV.", "Up to 8 eV, the mean ε₂ of the transitions between bands has a local peak of 29 at 1.5 eV. For light polarised in the direction in which the crystal conducts best, the ε₂ of the transitions between bands is already over 1 at 0.3 eV, the lowest energy that is looked at, so no onset is given. A clear window, in which it stays under 1 just above the plasmon, is looked for only where the plasmon lies under 5 eV.", "At 633 nm, by axis, ε is −3.1 + 22i nearly perpendicular to the ab plane, 4.3 + 20i along b and 4.6 + 34i at 9° from a. Depending on the polarisation, the reflectance runs from 51 to 60%, a contrast of 9 points.", "The absorption of a small sphere of it in water has no strong, clear peak between 0.5 and 5 eV, but rises to 106 μm² per μm³ by 5 eV. The sphere's plasmon needs ε₁ near −3.5 and a small ε₂.", "From 0.62 eV to 0.68 eV the crystal is hyperbolic: ε₁ is negative for one polarisation and positive for another, and in both larger in size than ε₂. The loss matters least at 0.66 eV, where ε is −20 + 18i along b and 20 + 18i at 26° from c. Its lower end is set by the positive ε₁, and just beyond it ε is 18 + 18i at 26° from c. Its upper end is set by the negative ε₁, and just beyond it ε is −16 + 17i along b."]}, "run_times": {"this_property": ["r²SCAN single point with independent-particle optics (10 atoms, 240 k-points, 120-point k-mesh for the optics, 154 bands, k·p interpolation between the k-points): 43 s on 16 vCPUs (AMD EPYC)."]}}